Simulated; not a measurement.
{"formula": "Mg3PdO2(BO3)2", "space_group": "C2/m", "property": "electronic permittivity and Born charges", "method": {"name": "HSE06 perturbation theory, with the ions held, on the structure from r²SCAN", "program": "dft", "known_error": "In our tests of HSE06 on 19 crystals without moments, the electronic permittivity was typically 2% from the measured one, and at worst 35% too low."}, "notes": ["The indices and the reflectance, at normal incidence, hold well below the gap and above the vibrations, and the polarisability is by Clausius and Mossotti's relation. A single permittivity is a mean over directions, and the single index and the reflectance follow from the mean electronic permittivity. The principal indices are listed lowest first, and the birefringence is their spread.", "Tensors have x along a and y in the plane of a and b, and a Born tensor is that of the atom at its site's listed position, with a row for each direction of the field. An element's sites are numbered in the structure's order.", "The structure's stability wasn't tested in HSE06.", "The remaining notes are on the crystal's structure and ground state.", "In our tests on compounds of Rh, Ir, Pd, Pt or Au with oxygen or a halogen, the gap in r²SCAN was typically 30 to 50% narrower than HSE06's, which may itself be too wide."], "structure": {"cell": {"a": 16.832, "b": 3.09, "c": 5.203, "beta": 90.39}, "sites": [["Mg", "2a", 0, 0, 0], ["Mg", "4i", 0.1847, 0, 0.3356], ["Pd", "2d", 0, 0.5, 0.5], ["B", "4i", 0.3508, 0, 0.1585], ["O", "4i", 0.0591, 0, 0.3428], ["O", "4i", 0.3086, 0, 0.3801], ["O", "4i", 0.3227, 0, 0.9169], ["O", "4i", 0.4362, 0, 0.1715]], "relaxed_in": "r²SCAN", "starting_structure": "a guess, made by putting other elements into another crystal's structure, and relaxing or resizing it with learned potentials"}, "values": {"electronic_permittivity": 4.19, "refractive_index": 2.05, "principal_refractive_indices": [1.848, 2.071, 2.209], "birefringence": 0.361, "reflectance_below_the_gap": 0.118, "electronic_polarisability_Å3_per_formula_unit": 16.7, "electronic_permittivity_tensor": [[3.64, 0, 0.38], [0, 4.88, 0], [0.38, 0, 4.06]], "born_charges_e": [{"site": "Mg1", "mean": 1.95, "tensor": [[0.98, 0, -0.26], [0, 1.99, 0], [-0.52, 0, 2.88]]}, {"site": "Mg2", "mean": 2.33, "tensor": [[2.63, 0, 0.18], [0, 2.0, 0], [-0.19, 0, 2.36]]}, {"site": "Pd", "mean": 3.11, "tensor": [[1.45, 0, 0.69], [0, 5.54, 0], [0.54, 0, 2.33]]}, {"site": "B", "mean": 2.1, "tensor": [[2.99, 0, -0.64], [0, 0.85, 0], [0.98, 0, 2.45]]}, {"site": "O1", "mean": -1.65, "tensor": [[-0.89, 0, 0.2], [0, -2.99, 0], [0.39, 0, -1.07]]}, {"site": "O2", "mean": -1.8, "tensor": [[-2.13, 0, 0.61], [0, -1.27, 0], [0.17, 0, -1.99]]}, {"site": "O3", "mean": -2.04, "tensor": [[-1.91, 0, -0.35], [0, -1.48, 0], [-0.74, 0, -2.75]]}, {"site": "O4", "mean": -1.47, "tensor": [[-1.92, 0, -0.22], [0, -0.89, 0], [-0.62, 0, -1.59]]}]}, "ground_state": {"method": "r²SCAN", "program": "dft", "energy_above_hull_meV_per_atom": 0, "magnetic_order": "none"}, "run_times": {"this_property": ["HSE06 single point (14 atoms, 36 k-points): 11 s on 16 vCPUs (AMD EPYC).", "HSE06 DFPT permittivity and Born charges with their ground state (14 atoms, 36 k-points, further k-points of its own for the field's response): 52 s on 16 vCPUs (AMD EPYC).", "Together these used 17 vCPU-minutes."]}}